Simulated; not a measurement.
{"formula": "CsKTl2Br4", "space_group": "P2/m", "property": "Bader charges", "method": {"name": "r²SCAN+rVV10, with Bader's analysis of the density", "program": "our DFT code", "known_error": "In our tests on over 100 crystals, our DFT code's and VASP's mean charges of an element differed by 0.01 e in the median, and by about 0.3 e at most, in perchlorates, where our DFT code's match a calculation with all the electrons."}, "notes": ["A Bader charge is not an oxidation state: in a salt it's usually smaller, and in an alloy it also counts how the atoms share the space.", "Our own script averages the atoms' charges, and gives any maximum of the density on a bond between two like atoms of a non-metal or metalloid to those atoms.", "The values leave out spin–orbit coupling.", "The remaining notes are on the crystal's structure and ground state.", "Without spin–orbit coupling, the gap in r²SCAN+rVV10 of a halide of Tl or Pb is typically about 10% too narrow.", "With spin–orbit coupling a gap in r²SCAN+rVV10 is usually too narrow, so it needn't be nearer the real one than the gap without."], "values": {"mean_charges_e": {"Cs": 0.82, "K": 0.85, "Tl": 0.68, "Br": -0.76}, "mean_basin_volumes_Å3": {"Cs": 38.4, "K": 23.4, "Tl": 34.1, "Br": 44.2}}, "structure": {"cell": {"a": 8.257, "b": 4.767, "c": 8.319, "beta": 109.34}, "sites": [["Cs", "1a", 0, 0, 0], ["K", "1f", 0, 0.5, 0.5], ["Tl", "1e", 0.5, 0.5, 0], ["Tl", "1g", 0.5, 0, 0.5], ["Br", "2m", 0.2541, 0, 0.7395], ["Br", "2n", 0.2636, 0.5, 0.2673]], "relaxed_in": "r²SCAN+rVV10", "starting_structure": "a calculated one from the Alexandria database"}, "ground_state": {"method": "r²SCAN+rVV10", "program": "our DFT code", "energy_above_hull_meV_per_atom": 46, "magnetic_order": "none"}, "run_times": {"this_property": ["Our DFT code, r²SCAN+rVV10 single point with Bader charges (8 atoms, 120 k-points): 20 s on 4 vCPUs (Intel Xeon)."]}}